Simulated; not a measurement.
{"title": "Selective deposition: RuO₄ [ruthenium tetroxide] on a layer of the inhibitor HCOOH [formic acid] on amorphous Si₃N₄ with 4.3 NH₂ and 4.3 NH per nm²", "layer": {"each_molecule_binds_by": "HCOOH + NH₂* → CHO₂* + NH₃", "molecules_in_the_full_cell": 5, "molecules_per_nm2": 4.3, "note": "The layer is taken as given here, whether or not it would form and last at a process's temperature."}, "notation": "A star marks what is bound to the surface, and an inhibitor's group is written as its formula in square brackets.", "series": [{"series": "Selective deposition: RuO₄ [ruthenium tetroxide] on a layer of HCOOH [formic acid] on each surface", "what_changes": "the surface"}, {"series": "Selective deposition: each precursor on a layer of HCOOH [formic acid] on amorphous Si₃N₄ with 4.3 NH₂ and 4.3 NH per nm²", "what_changes": "the precursor"}, {"series": "Selective deposition: RuO₄ [ruthenium tetroxide] on a layer of each inhibitor on amorphous Si₃N₄ with 4.3 NH₂ and 4.3 NH per nm²", "what_changes": "the inhibitor"}], "method": {"slab": "The slab was cut from a glass that learned NEP potentials quenched from the melt, and that r²SCAN+rVV10 relaxed to zero stress. Its lower part is held, and the cut bonds there are capped with H. The learned PET-MAD-S 1.6 annealed both the glass and the slab's top, and r²SCAN+rVV10 then chose among several forms. Learned potentials proposed the layer's packing. For this record DFT relaxed all but the 39 held atoms of the slab's 110 (Si₃₁C₅H₂₃N₄₁O₁₀), in a periodic cell of 10.73 by 10.87 Å at 87° (1.16 nm²) that is 25 Å high. Those atoms and that height are the full layer's.", "dft": "Plane-wave PAW DFT, with a cutoff of 540 eV (around which the plane waves fade out), the Γ point alone, Gaussian smearing of 0.01 eV and a dipole correction. Each gas is one molecule in a box, at the same cutoff. Structures were converged on r²SCAN+rVV10's own forces, to 0.05 eV/Å, or at worst 0.1, unless a doubt says otherwise, by our optimiser, in which a learned potential only chooses the next point. Each energy is then a single point with a search for lower electronic states, magnetic ones included. The values in HSE06-D3(BJ), optB88-vdW and rev-vdW-DF2 are such single points on r²SCAN+rVV10's structures, and not those methods' own minima or saddles.", "search": "The structures were proposed by the potential PET-MAD (PET-MAD-S 1.6, learned from r²SCAN without spin), with D3(BJ) added. For binding, the whole precursor was dropped on the layer from up to 32 starts, and the lowest were briefly annealed with the layer. A reaction's own start counts as bound too, unless the potential's way in to it has a hump that would hinder it. A lower start behind such a hump is noted, or listed as a reaction if it binds by over 1.8 eV. Each search's energies count from the lowest, in DFT, of a few forms of the layer alone, among them any lower one that it had itself made. These reactions were searched, unless a note says otherwise: the sort that is fastest on the clean face and up to two others, at the roomiest places that the layer leaves, and the likeliest of a few sorts of attack on the inhibitor. For each, the precursor was lowered into the layer from up to 32 starts, held with its bonds half made, and annealed. The lowest structures were climbed to saddles, or scanned along those bonds. Where the top was low, the precursor was also drawn back out by stages, to look for a higher point on its way in. DFT then converged the best path's top and its products, but didn't follow the path between them. A saddle has a negative curvature in DFT along the reacting bonds, and may have soft unstable motions besides. Where none was reached, the top is a structure that springs held, without the springs' energy, which can lie above or below the true saddle. Where the way in has a top too, the values are for the one whose free energy at 500 K is estimated to be higher, and each rate takes whichever is higher by its own method and temperature. A second learned potential also annealed some of the best structures, and its structure is used where DFT found that clearly lower. A lower pose or path, or another reaction altogether, may exist.", "states": "All of these are r²SCAN+rVV10's, unless a key names another method. An atom's number is its place in the cell, and a bonded neighbour is any atom within about 1.3 times the sum of the covalent radii, which at a saddle can be a mere contact. Energies count from the surface before the step, with any arriving gas far away. Atoms' moments are Hirshfeld's. A slab's gap and edges are those of the whole thin slab at its k-points, surface states and underside included, so they aren't the material's own. The dipole is the whole cell's, and is positive where its positive end is on top. The room above a site is the mean distance to the inhibitors' nearest heavy atom from points 1.5, 3 and 4.5 Å above it, each counted up to 6 Å. Positions are those of the precursor and the atoms that hold it, with the vacuum along +z.", "rates": "Rates are by transition-state theory, from each named method's energies on r²SCAN+rVV10's structures, with a value for each temperature. The spread is the range of the methods' logarithms. rev-vdW-DF2 and optB88-vdW are close kin, so their agreement shows little. Gases are ideal, with their translation, rigid rotation, symmetry number and spin. Calculated vibrations are r²SCAN+rVV10's harmonic ones, of the whole molecule and of the surface's light atoms that it engages. A small imaginary one counts as real, and any under 50 cm⁻¹ is raised to that. Vibrations from the clean face are r²SCAN+rVV10's harmonic ones for the same sort of state without the inhibitor, so they leave out any entropy that crowding takes. Estimated vibrations come from a rule of ours, which turns a gas's rigid motions into soft vibrations and is fitted to calculated ones, so their prefactors are only typical ones. On 919 calculated states, most of them outside that fit, it misses the free energy's thermal part by 12% on average (about 13-fold in a rate at 280 °C), and by far more with bulky ligands, so it's shifted to match a like calculated state where there is one. Every site is taken to cover 0.2 nm², to match the calculated one, to ignore its neighbours and to trap each molecule that strikes it while it's empty. Desorption follows from that by detailed balance. “At once” marks a constant over kT/h, about 10¹³ s⁻¹, where this theory fails and no spread is given. A reaction's rate is how fast an unreacted site is converted for good, if that were its only reaction. A product can fall back until its by-product leaves, or until a further step uses it up, which is assumed to take a second. Only the time that a site spends unreacted is counted, so a rate can exceed that step's. The rate includes the wait for a molecule, so it can't exceed the collisions, and methods that all reach that limit may still differ on the barrier. Tunnelling, other conformers and a weakly bound molecule's free gliding are left out, so the spread isn't the whole error. These are single steps on an ideal face, and not rates of growth."}, "known_errors": ["This method's transition states missed our check against measurements: r²SCAN+rVV10 put 18 of 19, mostly of small molecules on silicon and metals, lower against the gas than experiments do, and was off by 0.38 eV on average (76% of their mean size, or 3.7 decades in a rate at 250 °C), and rev-vdW-DF2 by 0.30 eV (59%). A second check judged r²SCAN+rVV10's mean errors by pass marks that we fixed beforehand. Its measurements are mostly of small molecules, and its desorptions mostly of weakly bound ones, near 200 K. The 55 free-energy barriers to desorption from metals were 22% off, mostly too high, which passes, but is no better than guessing one value for all (rev-vdW-DF2 was 30% off, mostly too low, and misses). Without Au and Ag r²SCAN+rVV10's error is 32%, which would miss. The 31 on bare oxides and graphite were 18% off, which passes (rev-vdW-DF2 was 29% off, and misses). The 20 prefactors of desorption were 1.5 decades off, mostly too high, which only just passes, but is no better than guessing one value for all. The 16 free-energy barriers to a first reaction on metals were 26% off, mostly too low, which misses (rev-vdW-DF2 was 26% off, mostly too low, and misses). The 14 free-energy barriers to a layer's decomposition on metals were 51% off, mostly too high, which misses, and is no better than guessing one value for all (rev-vdW-DF2 was 50% off, and misses). The worst was four times too high, in a perfect layer that left its fragments no free site, and 3 more layers gave no value. The 10 chances that a precursor reacts at a collision were 4.2 decades off, too high in 8, which misses, and is no better than guessing one value for all (rev-vdW-DF2 was 4.0 decades off, too high in 8, and misses). About half of those references are our estimates from the dose that saturates a face, whereas the calculation is for its best site. The 12 chances that H₂ or CH₄ reacts at a collision with a metal were 1.6 decades off, too high in 12, which passes (rev-vdW-DF2 was 1.0 decades off, too high in 10, and passes). The 43 full layers' densities were 27% off, which misses. On metals the outcome was right for 42 of 43 molecules that react on heating, and 18 of 27 that leave whole, which misses. Another 5 of its slowest cases hadn't ended. No rate was checked for a precursor of Mo, Ru or Hf, on a native oxide, or for any precursor on a layer.", "The layer is one packing in a small periodic cell, on an ideal slab, and a missing molecule repeats in every cell. A real layer has a range of gaps, and boundaries and dirt, and can spread aside to make room. A co-reactant can also change it, as by hydrolysing a silane's remaining ligands. So these numbers don't say whether a real film grows. No barrier in a layer has been checked against a measurement.", "Forty cases on layers were searched again, from another seed and with twice the effort. In r²SCAN+rVV10, 76 bound states moved by 0.06 eV on average (5% of the binding), and three were lower by 0.2 to 0.9 eV. 126 reactions' tops moved by 0.15 eV (13% of their mean distance from the gas's level): 12 were lower by 0.2 to 1.3 eV, and 14 higher by 0.2 to 1.0. So the fastest rate at 250 °C moved over a hundredfold on 17 of 75 faces. Both searches share their potentials and their rules for sites, and can miss the same path.", "Outside the rates, energies are electronic ones, extrapolated to no smearing, with no zero-point, thermal or entropy terms and no spin–orbit coupling. They hold for this slab and coverage, and the slab's size wasn't varied for this case.", "These are calculated steps on ideal slabs, and no forecast of whether or where a film grows, even where the methods agree. A rule that we built on such steps called 22 of 50 published cases of selective deposition rightly (44%), where always saying “no selectivity” gets 25.", "The Si₃N₄ slab isn't in its lowest form. The values here count from the slab as it was prepared, unless they say otherwise."], "doubts": ["This is one patch of 1.2 nm² of one glass, whose sites differ from each other and from other patches'. Its top has tetrahedra that share an edge, which may be unusually reactive."], "on_the_full_layer": {"the_layer_alone": {"room_above_the_roomiest_site_Å": 3.7, "gap_eV": {"r²SCAN+rVV10": 3.99, "HSE06-D3(BJ)": 4.94}, "band_edges_from_the_vacuum_eV": {"r²SCAN+rVV10": {"highest_filled": -6.11, "lowest_empty": -2.12}, "HSE06-D3(BJ)": {"highest_filled": -6.74, "lowest_empty": -1.8}}, "dipole_e_Å": -0.54}, "binding": {"value": {"quantity": "adsorption energy of the whole precursor, which is negative where it binds", "eV": {"r²SCAN+rVV10": -0.53, "HSE06-D3(BJ)": -0.51, "optB88-vdW": -0.6, "rev-vdW-DF2": -0.44}, "agreement": "The slab's 4 methods with dispersion agree on the sign, and span 0.16 eV, or 30% of r²SCAN+rVV10's value."}, "held_by": "no bond or hydrogen bond, going by distances", "shortest_distances_Å": {"its O to the face's Si": 2.71}, "height_of_its_Ru_above_the_undisturbed_layer's_highest_heavy_atom_Å": 0.6, "bader_charge_of_the_bound_molecule_e": -0.13}, "reactions": [{"sort": "a reaction in which the face's Si–N bond parts", "equation": "RuO₄ → RuO₄*, with new covalent bonds"}, {"sort": "an attack at a C–H bond of the inhibitor's, whose carbon is bonded to O", "equation": "[CO₂]H* + RuO₄ → [CO₂]ORuO₂(OH)*", "outcome": "DFT converged a saddle, which in the learned potential leads from the whole precursor to the products. On the way in between the inhibitors, the potential found no hump that lay above both its own top of the reaction and a level 1.1 eV under the gas.", "values": [{"quantity": "energy of the saddle, from the layer and the gas apart", "eV": {"r²SCAN+rVV10": 0.16, "HSE06-D3(BJ)": 0.3, "optB88-vdW": 0.21, "rev-vdW-DF2": 0.32}, "agreement": "The slab's 4 methods with dispersion agree on the sign, and span 0.16 eV, or 100% of r²SCAN+rVV10's value."}, {"quantity": "barrier, from the bound precursor to the saddle", "eV": {"r²SCAN+rVV10": 0.69, "HSE06-D3(BJ)": 0.81, "optB88-vdW": 0.81, "rev-vdW-DF2": 0.76}, "agreement": "The slab's 4 methods with dispersion span 0.12 eV, or 17% of r²SCAN+rVV10's value."}, {"quantity": "reaction energy with all the products on the surface, from the layer and the gas apart", "eV": {"r²SCAN+rVV10": -2.31, "HSE06-D3(BJ)": -2.86, "optB88-vdW": -1.92, "rev-vdW-DF2": -1.8}, "agreement": "The slab's 4 methods with dispersion agree on the sign, and span 1.06 eV, or 46% of r²SCAN+rVV10's value."}], "states": [{"state": "the reaction's top", "energy_eV": 0.16, "lengths_Å": {"H98–O112": 1.29, "C96–O113": 2.11, "C96–H98": 1.27}, "height_of_its_Ru_above_the_undisturbed_layer's_highest_heavy_atom_Å": 0.1, "bonded_neighbours_Å": {"C96": "O95 1.19, O97 1.34, H98 1.27", "H98": "C96 1.27", "O112": "Ru111 1.75", "O113": "Ru111 1.74"}, "bader_charges_e": {"C96": 1.68, "H98": 0.33, "O112": -0.69, "O113": -0.71}, "gap_eV": {"r²SCAN+rVV10": 0.99, "HSE06-D3(BJ)": 1.88}, "dipole_e_Å": -1.02}, {"state": "the products on the surface", "energy_eV": -2.31, "lengths_Å": {"H98–O112": 0.97, "C96–O113": 1.36, "C96–H98": 3.78}, "height_of_its_Ru_above_the_undisturbed_layer's_highest_heavy_atom_Å": -0.2, "bonded_neighbours_Å": {"C96": "O95 1.20, O97 1.34, O113 1.36", "H98": "O112 0.97", "O112": "H98 0.97, Ru111 1.89", "O113": "C96 1.36, Ru111 1.91"}, "bader_charges_e": {"C96": 2.32, "H98": 0.59, "O112": -0.97, "O113": -1.05}, "gap_eV": {"r²SCAN+rVV10": 0.47, "HSE06-D3(BJ)": 1.21}, "dipole_e_Å": -0.78}], "positions_Å": {"the reaction's top": "O91 2.20 6.26 15.34; O95 7.75 5.87 15.22; C96 7.05 6.81 15.00; O97 7.01 7.58 13.91; H98 6.49 7.46 15.93; Ru111 4.15 7.41 16.13; O112 5.66 8.18 16.59; O113 5.00 6.31 15.07; O114 3.59 6.72 17.56; O115 3.34 8.64 15.28"}}], "not_searched": ["The clean face's reaction N–H* + RuO₄ → N–RuO₃(OH)* wasn't searched here."], "rates": {"celsius": [150, 250, 350], "gas_pressure_Pa": 10, "log10_collisions_with_a_site_per_second": [4.3, 4.3, 4.2], "the_whole_molecule": {"vibrations": "estimated", "entropy_of_adsorption_J_per_mol_K_at_250_C_and_1_bar": -141, "desorption": {"log10_prefactor_per_second_at_250_C": 15.4, "arrhenius_activation_energy_eV_at_250_C": {"r²SCAN+rVV10": 0.42, "rev-vdW-DF2": 0.33, "optB88-vdW": 0.48, "HSE06-D3(BJ)": 0.4}, "log10_rate_constant_per_second": {"r²SCAN+rVV10": [10.4, 11.4, 12.0], "rev-vdW-DF2": [11.5, 12.2, 12.7], "optB88-vdW": [9.6, 10.8, 11.5], "HSE06-D3(BJ)": [10.6, 11.5, 12.1], "spread": [1.9, 1.4, 1.2]}}, "log10_share_of_sites_taken_if_it_did_not_react": {"r²SCAN+rVV10": [-6.1, -7.1, -7.8], "rev-vdW-DF2": [-7.2, -8.0, -8.5], "optB88-vdW": [-5.3, -6.5, -7.3], "HSE06-D3(BJ)": [-6.3, -7.3, -7.9], "spread": [1.9, 1.5, 1.2]}}, "reactions": [{"equation": "RuO₄ → RuO₄*, with new covalent bonds"}, {"equation": "[CO₂]H* + RuO₄ → [CO₂]ORuO₂(OH)*, where the inhibitor's group is in square brackets", "vibrations": "calculated and estimated", "over_its_transition_state_from_the_bound_molecule": {"log10_prefactor_per_second_at_250_C": 11.1, "arrhenius_activation_energy_eV_at_250_C": {"r²SCAN+rVV10": 0.58, "rev-vdW-DF2": 0.65, "optB88-vdW": 0.69, "HSE06-D3(BJ)": 0.69}, "log10_rate_constant_per_second": {"r²SCAN+rVV10": [4.2, 5.5, 6.4], "rev-vdW-DF2": [3.4, 4.9, 5.9], "optB88-vdW": [2.9, 4.4, 5.5], "HSE06-D3(BJ)": [2.9, 4.4, 5.5], "spread": [1.3, 1.1, 0.9]}}, "log10_reverse_rate_constant_per_second": {"r²SCAN+rVV10": [-16.1, -10.5, -6.7], "rev-vdW-DF2": [-11.9, -7.1, -3.9], "optB88-vdW": [-12.1, -7.3, -4.0], "HSE06-D3(BJ)": [-24.3, -17.1, -12.2], "spread": [12.4, 10.0, 8.3]}, "log10_chance_that_a_colliding_molecule_reacts_before_it_leaves": {"r²SCAN+rVV10": [-6.1, -5.8, -5.6], "rev-vdW-DF2": [-8.0, -7.3, -6.8], "optB88-vdW": [-6.7, -6.3, -6.0], "HSE06-D3(BJ)": [-7.7, -7.1, -6.6], "spread": [1.9, 1.5, 1.2]}, "log10_rate_per_site_per_second_if_it_were_the_only_reaction": {"r²SCAN+rVV10": [-1.8, -1.6, -1.3], "rev-vdW-DF2": [-3.7, -3.1, -2.6], "optB88-vdW": [-2.4, -2.0, -1.7], "HSE06-D3(BJ)": [-3.4, -2.9, -2.4], "spread": [1.9, 1.5, 1.3]}}]}}, "on_the_layer_with_one_molecule_missing": {"doubts": ["Some of these results are doubtful; see the notes after them."], "the_layer_alone": {"room_above_the_roomiest_site_Å": 3.7, "gap_eV": {"r²SCAN+rVV10": 4.05, "HSE06-D3(BJ)": 5.06}, "band_edges_from_the_vacuum_eV": {"r²SCAN+rVV10": {"highest_filled": -5.9, "lowest_empty": -1.85}, "HSE06-D3(BJ)": {"highest_filled": -6.53, "lowest_empty": -1.47}}, "dipole_e_Å": -0.39}, "binding": {"value": {"quantity": "adsorption energy of the whole precursor, which is negative where it binds", "eV": {"r²SCAN+rVV10": -0.67, "HSE06-D3(BJ)": -0.61, "optB88-vdW": -0.7, "rev-vdW-DF2": -0.52}, "agreement": "The slab's 4 methods with dispersion agree on the sign, and span 0.18 eV, or 27% of r²SCAN+rVV10's value."}, "held_by": "no bond or hydrogen bond, going by distances", "shortest_distances_Å": {"its O to the face's Si": 2.87}, "height_of_its_Ru_above_the_undisturbed_layer's_highest_heavy_atom_Å": 0.1, "bader_charge_of_the_bound_molecule_e": -0.15}, "reactions": [{"sort": "a reaction in which the face's Si–N bond parts", "equation": "RuO₄ → RuO₄*, with new covalent bonds, where the product has changes beyond this equation (1 O parted from the Ru)"}, {"sort": "an attack at a C–H bond of the inhibitor's, whose carbon is bonded to O", "equation": "[CO₂]H* + RuO₄ → [CO₂]ORuO₂(OH)*", "outcome": "DFT converged a saddle, which in the learned potential leads from the whole precursor to the products. On the way in between the inhibitors, the potential found no hump that lay above both its own top of the reaction and a level 1.1 eV under the gas.", "values": [{"quantity": "energy of the saddle, from the layer and the gas apart", "eV": {"r²SCAN+rVV10": 0.12, "HSE06-D3(BJ)": 0.15, "optB88-vdW": 0.07, "rev-vdW-DF2": 0.17}, "agreement": "The slab's 4 methods with dispersion agree on the sign, and span 0.10 eV, or 83% of r²SCAN+rVV10's value."}, {"quantity": "barrier, from the bound precursor to the saddle", "eV": {"r²SCAN+rVV10": 0.78, "HSE06-D3(BJ)": 0.76, "optB88-vdW": 0.77, "rev-vdW-DF2": 0.69}, "agreement": "The slab's 4 methods with dispersion span 0.09 eV, or 12% of r²SCAN+rVV10's value."}, {"quantity": "reaction energy with all the products on the surface, from the layer and the gas apart", "eV": {"r²SCAN+rVV10": -2.33, "HSE06-D3(BJ)": -3.06, "optB88-vdW": -1.8, "rev-vdW-DF2": -1.65}, "agreement": "The slab's 4 methods with dispersion agree on the sign, and span 1.41 eV, or 61% of r²SCAN+rVV10's value."}], "states": [{"state": "the reaction's top", "energy_eV": 0.12, "lengths_Å": {"H101–O111": 1.24, "C99–O112": 2.18, "C99–H101": 1.32}, "height_of_its_Ru_above_the_undisturbed_layer's_highest_heavy_atom_Å": 0.4, "bonded_neighbours_Å": {"C99": "O98 1.19, O100 1.31, H101 1.32", "H101": "O111 1.24, C99 1.32", "O111": "H101 1.24, Ru110 1.76", "O112": "Ru110 1.74"}, "bader_charges_e": {"C99": 1.71, "H101": 0.36, "O111": -0.7, "O112": -0.7}, "gap_eV": {"r²SCAN+rVV10": 0.4, "HSE06-D3(BJ)": 1.13}, "dipole_e_Å": -0.59}, {"state": "the products on the surface", "energy_eV": -2.33, "lengths_Å": {"H101–O111": 0.97, "C99–O112": 1.31, "C99–H101": 2.83}, "height_of_its_Ru_above_the_undisturbed_layer's_highest_heavy_atom_Å": -0.5, "bonded_neighbours_Å": {"C99": "O98 1.21, O112 1.31, O100 1.37", "H101": "O111 0.97", "O111": "H101 0.97, Ru110 1.88", "O112": "C99 1.31, Ru110 2.00"}, "bader_charges_e": {"C99": 2.31, "H101": 0.58, "O111": -1.01, "O112": -1.1}, "moments_muB": {"cell": 0.0, "O114": 0.44, "O113": -0.4}, "gap_eV": {"r²SCAN+rVV10": 0.77, "HSE06-D3(BJ)": 1.81}, "dipole_e_Å": -0.7}], "positions_Å": {"the reaction's top": "O98 8.56 8.02 15.42; C99 7.45 7.79 15.08; O100 6.98 7.50 13.89; H101 6.55 7.43 15.97; Ru110 4.72 8.83 16.45; O111 5.51 7.27 16.63; O112 6.04 9.41 15.48; O113 3.33 8.69 15.51; O114 4.63 9.66 17.91"}}], "not_searched": ["The clean face's reaction N–H* + RuO₄ → N–RuO₃(OH)* wasn't searched here."], "rates": {"celsius": [150, 250, 350], "gas_pressure_Pa": 10, "log10_collisions_with_a_site_per_second": [4.3, 4.3, 4.2], "the_whole_molecule": {"vibrations": "estimated", "entropy_of_adsorption_J_per_mol_K_at_250_C_and_1_bar": -141, "desorption": {"log10_prefactor_per_second_at_250_C": 15.4, "arrhenius_activation_energy_eV_at_250_C": {"r²SCAN+rVV10": 0.55, "rev-vdW-DF2": 0.41, "optB88-vdW": 0.59, "HSE06-D3(BJ)": 0.5}, "log10_rate_constant_per_second": {"r²SCAN+rVV10": [8.8, 10.1, 10.9], "rev-vdW-DF2": [10.5, 11.5, 12.1], "optB88-vdW": [8.4, 9.7, 10.6], "HSE06-D3(BJ)": [9.4, 10.6, 11.4], "spread": [2.1, 1.8, 1.5]}}, "log10_share_of_sites_taken_if_it_did_not_react": {"r²SCAN+rVV10": [-4.5, -5.8, -6.7], "rev-vdW-DF2": [-6.2, -7.2, -7.9], "optB88-vdW": [-4.1, -5.5, -6.4], "HSE06-D3(BJ)": [-5.1, -6.4, -7.1], "spread": [2.1, 1.7, 1.5]}}, "reactions": [{"equation": "RuO₄ → RuO₄*, with new covalent bonds, where the product has changes beyond this equation (1 O parted from the Ru)"}, {"equation": "[CO₂]H* + RuO₄ → [CO₂]ORuO₂(OH)*, where the inhibitor's group is in square brackets", "vibrations": "calculated and estimated", "over_its_transition_state_from_the_bound_molecule": {"log10_prefactor_per_second_at_250_C": 11.9, "arrhenius_activation_energy_eV_at_250_C": {"r²SCAN+rVV10": 0.66, "rev-vdW-DF2": 0.57, "optB88-vdW": 0.65, "HSE06-D3(BJ)": 0.63}, "log10_rate_constant_per_second": {"r²SCAN+rVV10": [4.0, 5.5, 6.6], "rev-vdW-DF2": [5.1, 6.4, 7.3], "optB88-vdW": [4.2, 5.6, 6.7], "HSE06-D3(BJ)": [4.4, 5.8, 6.8], "spread": [1.1, 0.9, 0.7]}}, "log10_reverse_rate_constant_per_second": {"r²SCAN+rVV10": [-14.2, -8.8, -5.2], "rev-vdW-DF2": [-6.7, -2.8, -0.2], "optB88-vdW": [-7.3, -3.3, -0.5], "HSE06-D3(BJ)": [-23.2, -16.1, -11.3], "spread": [16.5, 13.3, 11.1]}, "log10_chance_that_a_colliding_molecule_reacts_before_it_leaves": {"r²SCAN+rVV10": [-4.7, -4.5, -4.3], "rev-vdW-DF2": [-5.4, -5.1, -5.0], "optB88-vdW": [-4.2, -4.1, -4.1], "HSE06-D3(BJ)": [-5.1, -4.8, -4.6], "spread": [1.2, 1.0, 0.9]}, "log10_rate_per_site_per_second_if_it_were_the_only_reaction": {"r²SCAN+rVV10": [-0.4, -0.3, -0.1], "rev-vdW-DF2": [-1.1, -0.8, -0.8], "optB88-vdW": [0.1, 0.2, 0.1], "HSE06-D3(BJ)": [-0.8, -0.6, -0.4], "spread": [1.2, 1.0, 0.9]}}]}, "notes_on_the_results": {"doubts": ["D3's coefficients for Ru switch near these structures, by a step of about 0.09 eV for each such atom, so HSE06-D3(BJ)'s values are less sure."]}}, "run_times": ["annealing of the layer with the learned potential PET-MAD and D3(BJ), 2 runs (109 to 110 atoms): 319 to 993 s each on 16 vCPUs (AMD EPYC, Intel Xeon).", "search for the precursor's poses on the layer with the learned potential PET-MAD and D3(BJ), 2 runs (114 to 115 atoms): 778 to 1,195 s each on 16 vCPUs (AMD EPYC).", "search for the precursor's reaction in the layer with the learned potential PET-MAD and D3(BJ), 4 runs (114 to 115 atoms): 1,791 to 2,881 s each on 16 vCPUs (AMD EPYC).", "r²SCAN+rVV10 relaxation of a molecule in the DFT code, with the learned potential PET-MAD choosing the steps (5 atoms): 27 s on 8 vCPUs (AMD EPYC).", "r²SCAN+rVV10 single point of a molecule in the DFT code, with a search for lower electronic states (5 atoms): 35 s on 8 vCPUs (AMD EPYC).", "r²SCAN+rVV10 relaxation, with the learned potential PET-MAD choosing the steps, 13 runs (109 to 115 atoms): 22 to 166 s each on 16 vCPUs (AMD EPYC, Intel Xeon).", "anneals by molecular dynamics, and relaxations with a learned potential, and not DFT, 5 runs (114 to 115 atoms): 130 to 180 s each on one shared H100.", "r²SCAN+rVV10 single point, with a search for lower electronic states, 12 runs (109 to 115 atoms): 41 to 340 s each on 16 vCPUs (AMD EPYC, Intel Xeon).", "r²SCAN+rVV10 held relaxation, with the learned potential PET-MAD choosing the steps (115 atoms): 173 s on 16 vCPUs (AMD EPYC).", "r²SCAN+rVV10 search for a saddle in the DFT code, with the learned potential PET-MAD choosing the steps, 3 runs (114 to 115 atoms): 86 to 271 s each on 16 vCPUs (AMD EPYC).", "rev-vdW-DF2 single point, with a search for lower electronic states, 2 runs (109 to 110 atoms): 44 to 125 s each on 16 vCPUs (Intel Xeon).", "optB88-vdW single point, with a search for lower electronic states, 2 runs (109 to 110 atoms): 33 to 37 s each on 16 vCPUs (AMD EPYC, Intel Xeon).", "HSE06-D3(BJ) single point, with a search for lower electronic states, 2 runs (109 to 110 atoms): 125 to 270 s each on 16 vCPUs (AMD EPYC, Intel Xeon).", "rev-vdW-DF2 single point of a molecule in the DFT code, with a search for lower electronic states (5 atoms): 14 s on 8 vCPUs (AMD EPYC).", "optB88-vdW single point of a molecule in the DFT code, with a search for lower electronic states (5 atoms): 13 s on 8 vCPUs (AMD EPYC).", "HSE06-D3(BJ) single point of a molecule in the DFT code, with a search for lower electronic states (5 atoms): 16 s on 8 vCPUs (AMD EPYC).", "rev-vdW-DF2 single points on 4 structures in the DFT code, with a search for lower electronic states (115 atoms): 457 s on 16 vCPUs (Intel Xeon).", "optB88-vdW single points on 4 structures in the DFT code, with a search for lower electronic states (115 atoms): 313 s on 16 vCPUs (Intel Xeon).", "HSE06-D3(BJ) single points on 4 structures in the DFT code, with a search for lower electronic states (115 atoms): 3,051 s on 16 vCPUs (Intel Xeon).", "r²SCAN+rVV10 force constants by finite differences in the DFT code, 4 runs (109 to 115 atoms): 183 to 813 s each on 16 vCPUs (Intel Xeon).", "r²SCAN+rVV10 force constants by finite differences in the DFT code (5 atoms): 96 s on 8 vCPUs (AMD EPYC).", "rev-vdW-DF2 single points on 5 structures in the DFT code, with a search for lower electronic states (114 atoms): 825 s on 16 vCPUs (Intel Xeon).", "optB88-vdW single points on 5 structures in the DFT code, with a search for lower electronic states (114 atoms): 728 s on 16 vCPUs (Intel Xeon).", "HSE06-D3(BJ) single points on 5 structures in the DFT code, with a search for lower electronic states (114 atoms): 1,949 s on 16 vCPUs (Intel Xeon)."]}